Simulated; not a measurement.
{"material": "amorphous SiO₂/largely crystalline HfO₂ with an oxide layer of 50% Ac and 50% P", "family": "dipole layers between amorphous silica and largely crystalline hafnia", "design": {"dopant": "P", "codopant": "Ac", "share": 50}, "added_cations_1e14_per_cm2": {"Ac": 3.63, "P": 3.63}, "method": "Learned potentials made this structure. NEP89 quenched the two films, and PET-MAD relaxed them, and then, with every mass set to 25 u, melted the middle of the stack at 5000 K, held it at 3200 K for 4.5 ps, cooled it to 1400 K in 9 ps and then to 100 K, and relaxed it. r²SCAN at 500 eV (PAW, Γ point, dipole correction) then relaxed it for up to 12 steps, towards 0.12 eV/Å. Atoms tagged 0 stayed where the potentials put them, and those tagged 2 moved as one body. The undoped stacks' and crystalline oxides' values were calculated beforehand in the DFT code, with the same PAW files. A threshold shift is the vacuum step of a blank, which is the same stack with a layer of HfO₂, less this stack's. In trials with P alone, no chain of bonds joined the silica to the hafnia in 3 of 16 cells. The shift of such a cell is that of two separate faces with the oxide between them, and not of a bonded gate stack.", "check_against_measurements": "This method missed its check: for six elements, differences between mean shifts were 0.32 V off, where 0.25 was allowed and predicting no change gives 0.44. That supports a large change's direction, and not its size. The other quantities are unchecked. No measured shift was compared for Ac. No measured shift was compared for P.", "limits": "There is no silicon channel, gate metal or fixed charge, and the layer was put at the interface by hand. The potentials have no explicit long-range electrostatics. PET-MAD's energies favour large dipoles more than r²SCAN's do, so it probably exaggerates differences between layers. The slab's free faces can set its gap. The melt's height is fixed by an assumed volume for each oxide, which the added thickness mostly repeats.", "note": "This is one small glass. Its step scatters from glass to glass by 0.6 to 1.2 V, depending on the layer, so only the mean of many is a prediction. A state's shares are as the DFT code divides it among the atoms, and another division would give other shares.", "zero_of_the_shifts": "The blank only adds HfO₂ to HfO₂, which should shift nothing, yet its vacuum step lies 0.26 ± 0.05 V from that of the stack with no layer, for an unknown cause. So the zero of these shifts is unsure by about that much, and those from the blank were mostly more negative than the measured ones.", "threshold_shift_of_all_cells_V": {"mean": -0.328, "standard_error": 0.091, "cells": 127, "mean_from_the_stack_with_no_layer": -0.067}, "r2SCAN": {"vacuum_step_hafnia_less_silica_eV": 0.008, "slab_gap_eV": 3.735, "highest_filled_state_shares": {"O": 0.94, "Si": 0.0, "Hf": 0.06, "Ac": 0.0, "P": 0.0}, "lowest_empty_state_shares": {"O": 0.69, "Si": 0.28, "Hf": 0.0, "Ac": 0.02, "P": 0.0}, "threshold_shift_V": -0.775, "largest_force_left_eV_per_angstrom": 0.119, "dopants": {"Ac": {"effective_coordination_number": 4.61, "oxygen_bond_angstrom": 2.461, "share_of_its_oxygens_on_Si": 0.13, "share_of_its_oxygens_on_Hf": 0.53}, "P": {"effective_coordination_number": 3.95, "oxygen_bond_angstrom": 1.541, "share_of_its_oxygens_on_Si": 0.12, "share_of_its_oxygens_on_Hf": 0.56}}, "Si_O_Si_bridges": 46, "oxygens_on_one_Si": 4, "O_O_bonds": 0}, "structure_from_the_learned_potentials": {"cell_angstrom": [10.5, 10.5, 30.0], "elements": "O Si Si O O Si Si O O Si O O O O O O Si Si O O O O O Si O O O O O Si O O Si Si Si O O O O O Si O Si O O Si O Si O O O O O O Si Si Si O Si O Si O O O O O Si Si Si O O O O O Hf O O O O O Hf O Hf O Hf O O O O Hf O O O O O Hf O Hf Hf O Hf O O Hf Hf O O O O Hf O O Hf O O Hf Hf O Hf Hf O Hf Hf O O O Hf O O O O Hf O Hf O O Hf Hf O O O O O O O O O O Ac P O O P Ac O O Ac P P O Ac O O O O O O O", "tags": "100010010110110111110011000011111010011100101100100110011100101100100111222212212121221211222221122221211212112212211212111111212112211222111111111111111111111111111111", "positions_angstrom": [[1.973, 2.28, 10.473], [0.858, 0.258, 6.528], [0.683, 7.931, 6.18], [0.767, 7.976, 7.81], [9.691, 2.688, 13.147], [5.648, 7.048, 6.434], [1.409, 3.101, 6.593], [4.468, 6.006, 12.724], [6.904, 7.275, 5.382], [2.675, 2.143, 11.912], [10.376, 9.62, 12.084], [8.52, 2.298, 8.055], [4.288, 2.223, 11.631], [5.081, 10.463, 11.1], [2.857, 6.079, 7.9], [2.083, 0.656, 12.398], [1.794, 7.366, 13.889], [5.001, 1.416, 10.396], [8.921, 7.447, 11.329], [1.808, 9.252, 10.28], [10.346, 3.455, 6.335], [1.143, 9.414, 5.646], [2.318, 3.538, 12.685], [9.254, 9.026, 11.041], [4.306, 6.373, 5.779], [8.108, 4.556, 6.834], [7.948, 8.412, 7.467], [8.141, 2.042, 5.582], [7.821, 9.727, 11.556], [7.697, 2.629, 9.424], [8.522, 4.914, 11.939], [2.19, 5.601, 10.643], [5.21, 6.72, 11.44], [8.178, 8.204, 5.846], [6.283, 9.426, 11.006], [1.36, 10.481, 8.051], [1.685, 6.778, 5.652], [4.023, 1.559, 9.089], [6.496, 9.098, 9.464], [2.143, 8.52, 12.772], [8.206, 0.493, 6.136], [6.148, 6.028, 7.583], [9.418, 3.545, 11.845], [6.993, 0.261, 7.231], [1.384, 5.983, 13.109], [1.526, 9.68, 11.852], [1.627, 2.932, 8.18], [8.802, 3.104, 6.659], [9.857, 9.283, 9.565], [5.395, 8.51, 7.164], [6.852, 3.969, 9.085], [8.752, 2.678, 10.633], [4.344, 6.67, 10.076], [9.749, 0.4, 6.65], [2.838, 5.842, 6.306], [2.851, 2.706, 9.192], [8.178, 6.053, 10.848], [6.587, 6.06, 11.048], [6.639, 9.308, 7.899], [1.596, 1.596, 5.96], [1.579, 4.853, 11.957], [2.412, 4.269, 6.02], [5.696, 8.214, 11.918], [6.529, 1.62, 9.924], [9.667, 7.594, 5.657], [8.064, 9.692, 5.141], [3.26, 5.628, 9.427], [0.899, 9.18, 8.901], [7.376, 5.182, 8.151], [8.404, 5.923, 9.226], [0.267, 4.243, 11.294], [3.73, 4.078, 9.291], [4.575, 6.513, 23.048], [4.245, 8.263, 24.858], [3.096, 10.013, 24.433], [7.054, 4.763, 24.812], [8.391, 7.756, 20.779], [9.498, 8.266, 24.856], [7.096, 10.017, 22.853], [7.396, 8.33, 16.81], [0.432, 1.264, 23.326], [1.492, 6.706, 19.22], [5.689, 4.763, 23.334], [5.949, 8.304, 21.213], [3.099, 3.013, 24.43], [1.801, 4.769, 24.809], [6.358, 0.87, 16.791], [7.102, 6.507, 22.851], [6.386, 9.707, 19.043], [4.809, 8.346, 19.199], [4.572, 3.013, 23.04], [4.571, 10.016, 23.048], [9.823, 6.517, 23.043], [1.8, 1.264, 24.799], [9.497, 4.769, 24.859], [9.974, 1.015, 19.494], [4.293, 3.058, 18.08], [8.352, 6.514, 24.436], [5.687, 1.266, 23.337], [9.495, 1.259, 24.854], [8.35, 3.014, 24.441], [8.378, 5.175, 20.553], [1.847, 3.017, 22.846], [2.624, 6.444, 20.777], [1.44, 3.178, 20.632], [7.102, 3.014, 22.854], [0.678, 5.022, 21.191], [9.823, 3.018, 23.05], [6.737, 3.115, 19.24], [7.907, 10.279, 17.483], [9.817, 10.014, 23.038], [7.056, 8.263, 24.804], [9.99, 6.532, 20.196], [1.847, 10.011, 22.845], [1.851, 6.513, 22.846], [7.805, 3.014, 20.887], [6.724, 6.359, 20.743], [4.241, 1.268, 24.858], [3.553, 3.298, 16.277], [3.099, 6.512, 24.434], [7.9, 5.951, 16.56], [4.736, 3.001, 20.07], [2.255, 10.382, 20.741], [6.752, 6.829, 18.656], [4.553, 6.507, 19.973], [1.165, 10.279, 19.088], [0.438, 4.768, 23.331], [3.107, 4.366, 20.561], [1.804, 8.266, 24.803], [8.936, 10.071, 15.725], [0.596, 7.954, 21.223], [8.35, 10.013, 24.435], [7.053, 1.268, 24.813], [7.551, 9.612, 20.72], [3.291, 8.681, 20.511], [4.243, 4.759, 24.853], [0.436, 8.267, 23.328], [5.685, 8.265, 23.334], [5.805, 1.637, 21.19], [3.111, 1.674, 20.445], [5.881, 4.543, 21.234], [8.4, 0.996, 20.866], [9.088, 1.439, 17.712], [3.631, 8.48, 17.686], [0.709, 1.234, 21.229], [10.29, 4.971, 18.359], [1.228, 2.895, 18.552], [9.714, 2.956, 20.121], [10.472, 1.556, 15.036], [6.332, 1.458, 15.337], [9.232, 7.293, 18.24], [4.359, 4.934, 15.059], [4.53, 6.236, 14.321], [7.562, 8.71, 14.338], [0.825, 7.872, 15.036], [5.777, 7.025, 14.608], [7.974, 3.66, 17.319], [7.862, 7.064, 17.58], [0.746, 4.059, 17.597], [6.404, 0.27, 14.355], [1.37, 8.256, 17.45], [7.573, 2.375, 15.241], [2.164, 2.109, 15.679], [10.35, 3.493, 16.454], [3.27, 7.112, 14.614], [5.047, 2.267, 15.216], [2.01, 4.677, 16.982], [8.958, 9.784, 19.139]]}, "structure_after_r2SCAN": {"cell_angstrom": [10.5, 10.5, 30.0], "elements": "O Si Si O O Si Si O O Si O O O O O O Si Si O O O O O Si O O O O O Si O O Si Si Si O O O O O Si O Si O O Si O Si O O O O O O Si Si Si O Si O Si O O O O O Si Si Si O O O O O Hf O O O O O Hf O Hf O Hf O O O O Hf O O O O O Hf O Hf Hf O Hf O O Hf Hf O O O O Hf O O Hf O O Hf Hf O Hf Hf O Hf Hf O O O Hf O O O O Hf O Hf O O Hf Hf O O O O O O O O O O Ac P O O P Ac O O Ac P P O Ac O O O O O O O", "tags": "100010010110110111110011000011111010011100101100100110011100101100100111222212212121221211222221122221211212112212211212111111212112211222111111111111111111111111111111", "positions_angstrom": [[1.987, 2.217, 10.441], [0.858, 0.258, 6.528], [0.683, 7.931, 6.18], [0.767, 7.976, 7.81], [9.87, 2.673, 12.989], [5.648, 7.048, 6.434], [1.409, 3.101, 6.593], [4.421, 5.925, 12.556], [6.904, 7.275, 5.382], [2.679, 2.11, 11.893], [10.433, 9.58, 12.054], [8.52, 2.298, 8.055], [4.287, 2.219, 11.581], [5.076, 10.443, 11.074], [2.857, 6.079, 7.9], [2.111, 0.61, 12.356], [1.792, 7.29, 13.74], [4.997, 1.391, 10.372], [8.947, 7.451, 11.307], [1.838, 9.224, 10.235], [10.346, 3.455, 6.335], [1.143, 9.414, 5.646], [2.319, 3.537, 12.599], [9.281, 9.034, 11.022], [4.306, 6.373, 5.779], [8.108, 4.556, 6.834], [7.948, 8.412, 7.467], [8.141, 2.042, 5.582], [7.851, 9.727, 11.497], [7.681, 2.62, 9.414], [8.625, 4.914, 11.897], [2.239, 5.613, 10.583], [5.243, 6.681, 11.367], [8.178, 8.204, 5.846], [6.296, 9.428, 11.009], [1.36, 10.481, 8.051], [1.685, 6.778, 5.652], [4.028, 1.52, 9.051], [6.493, 9.107, 9.453], [2.249, 8.448, 12.66], [8.206, 0.493, 6.136], [6.148, 6.028, 7.583], [9.498, 3.531, 11.74], [6.993, 0.261, 7.231], [1.285, 5.954, 12.954], [1.585, 9.632, 11.815], [1.627, 2.932, 8.18], [8.802, 3.104, 6.659], [9.863, 9.298, 9.542], [5.395, 8.51, 7.164], [6.852, 3.969, 9.085], [8.745, 2.665, 10.592], [4.439, 6.618, 9.966], [9.749, 0.4, 6.65], [2.838, 5.842, 6.306], [2.861, 2.67, 9.175], [8.231, 6.043, 10.823], [6.647, 6.021, 11.058], [6.639, 9.308, 7.899], [1.596, 1.596, 5.96], [1.572, 4.822, 11.842], [2.412, 4.269, 6.02], [5.713, 8.173, 11.85], [6.519, 1.604, 9.888], [9.667, 7.594, 5.657], [8.064, 9.692, 5.141], [3.308, 5.598, 9.392], [0.899, 9.18, 8.901], [7.376, 5.182, 8.151], [8.421, 5.927, 9.194], [0.307, 4.22, 11.075], [3.749, 4.039, 9.243], [4.705, 6.349, 22.64], [4.375, 8.099, 24.45], [3.226, 9.849, 24.024], [7.184, 4.599, 24.404], [8.512, 7.593, 20.362], [9.628, 8.102, 24.448], [7.226, 9.852, 22.445], [7.434, 8.185, 16.573], [0.563, 1.099, 22.918], [1.619, 6.492, 18.811], [5.819, 4.598, 22.926], [6.07, 8.138, 20.815], [3.229, 2.849, 24.022], [1.932, 4.604, 24.4], [6.431, 0.815, 16.412], [7.232, 6.343, 22.443], [6.482, 9.582, 18.686], [4.943, 8.174, 18.781], [4.702, 2.849, 22.631], [4.701, 9.852, 22.64], [9.954, 6.353, 22.635], [1.93, 1.099, 24.39], [9.627, 4.604, 24.451], [10.08, 0.908, 19.062], [4.393, 2.818, 17.681], [8.482, 6.35, 24.028], [5.817, 1.101, 22.929], [9.625, 1.095, 24.446], [8.481, 2.85, 24.033], [8.502, 5.009, 20.211], [1.977, 2.853, 22.438], [2.738, 6.281, 20.361], [1.55, 3.021, 20.226], [7.233, 2.85, 22.446], [0.811, 4.854, 20.803], [9.953, 2.853, 22.642], [6.86, 2.982, 18.812], [7.924, 10.163, 17.144], [9.947, 9.849, 22.63], [7.186, 8.099, 24.396], [10.105, 6.332, 19.793], [1.977, 9.846, 22.437], [1.981, 6.349, 22.438], [7.918, 2.876, 20.469], [6.843, 6.192, 20.347], [4.372, 1.104, 24.45], [3.56, 2.997, 15.93], [3.229, 6.348, 24.026], [8.081, 5.887, 16.086], [4.86, 2.838, 19.67], [2.369, 10.251, 20.332], [6.908, 6.525, 18.259], [4.671, 6.345, 19.57], [1.284, 10.196, 18.678], [0.568, 4.603, 22.923], [3.219, 4.194, 20.128], [1.934, 8.101, 24.395], [8.953, 9.859, 15.416], [0.746, 7.76, 20.809], [8.48, 9.849, 24.026], [7.183, 1.104, 24.405], [7.687, 9.458, 20.325], [3.372, 8.548, 20.011], [4.374, 4.595, 24.445], [0.567, 8.103, 22.92], [5.815, 8.1, 22.926], [5.919, 1.488, 20.785], [3.228, 1.519, 20.049], [5.996, 4.374, 20.832], [8.504, 0.854, 20.447], [9.13, 1.322, 17.295], [3.854, 8.31, 17.236], [0.818, 1.068, 20.826], [10.38, 4.796, 18.014], [1.251, 2.664, 18.156], [9.834, 2.812, 19.767], [10.466, 1.282, 14.788], [6.328, 1.196, 14.89], [9.362, 7.136, 17.873], [4.356, 4.695, 14.791], [4.492, 6.056, 14.171], [7.706, 8.316, 14.146], [0.781, 7.863, 14.802], [5.741, 6.819, 14.469], [7.889, 3.475, 16.744], [8.004, 6.895, 17.216], [0.768, 3.858, 17.216], [6.387, -0.094, 14.052], [1.537, 8.184, 17.162], [7.546, 2.12, 14.655], [2.219, 1.73, 15.426], [10.351, 3.338, 16.079], [3.214, 6.895, 14.499], [5.025, 1.987, 14.756], [2.057, 4.407, 16.582], [9.077, 9.652, 18.731]]}, "run_times": ["melt and quench of 2 cells with the learned potential PET-MAD, 64 runs (168 atoms): 2,144 to 7,727 s each on 4 vCPUs (AMD EPYC, Intel Xeon).", "r²SCAN relaxation, 127 runs (168 atoms): 392 to 2,006 s each on 16 vCPUs (AMD EPYC, Intel Xeon).", "HSE06 single point, 4 runs (168 atoms): 931 to 1,715 s each on 16 vCPUs (AMD EPYC, Intel Xeon)."]}